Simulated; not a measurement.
{"formula": "InAlSeS2", "space_group": "Cmc2_1", "property": "piezoelectric response", "method": {"name": "r²SCAN+rVV10, from the Berry phases and stresses of strained cells, the Born charges and the vibrations at Γ, at 0 K, with the response to a field in r²SCAN", "program": "dft", "known_error": "In our tests of r²SCAN on three crystals like wurtzite, d₃₃ was 2 to 20% from the measured one, and a soft crystal's coefficients, or those whose electrons' and atoms' parts largely cancel, can be much further off."}, "notes": ["The coefficients are the independent ones of one domain, in Voigt's notation, with x along a and y in the plane of a and b. e is for a held strain, and d for a free crystal. Both change sign in the inverted crystal.", "The remaining notes are on the crystal's structure and ground state.", "The gap in r²SCAN+rVV10 is typically 20 to 30% too narrow, by our tests."], "values": {"largest_longitudinal_e_C_per_m2": 0.26, "largest_longitudinal_d_pC_per_N": 3.7, "largest_shear_d_pC_per_N": 8.6, "size_of_hydrostatic_d_pC_per_N": 0.6, "largest_longitudinal_g_mV_m_per_N": 49.6, "largest_thickness_coupling_k2_percent": 0.5, "largest_shear_thickness_coupling_k2_percent": 1.3, "largest_clamped_film_e31f_C_per_m2": 0.22, "largest_harvesting_figure_GPa": 0.63, "e_C_per_m2": {"e15": 0.13, "e24": 0.09, "e31": 0.07, "e32": 0.06, "e33": -0.26}, "d_pC_per_N": {"d15": 4.5, "d24": 8.6, "d31": 1.0, "d32": 2.1, "d33": -2.6}, "elastic_constants_GPa": {"C11": 106, "C12": 19.0, "C13": 31.2, "C22": 37.6, "C23": 13.7, "C33": 124, "C44": 10.8, "C55": 28.1, "C66": 12.7}}, "structure": {"cell": {"a": 3.845, "b": 19.583, "c": 6.201}, "sites": [["In", "4a", 0, 0.1683, 0], ["Al", "4a", 0, 0.3818, 0.0573], ["Se", "4a", 0, 0.0615, 0.7065], ["S", "4a", 0, 0.2799, 0.2392], ["S", "4a", 0, 0.3895, 0.7003]], "relaxed_in": "r²SCAN+rVV10", "starting_structure": "a calculated one, made by putting other elements into a structure from the Materials Project or the Crystallography Open Database and relaxing it with the learned potential PET-OMat"}, "ground_state": {"method": "r²SCAN+rVV10", "program": "dft", "energy_above_hull_meV_per_atom": 29, "magnetic_order": "none"}, "notes_on_the_results": {"notes": ["The longitudinal e is largest in size along c, at −0.26 C/m². Of that, +0.35 comes from the electrons with the atoms held, and −0.61 from the atoms' shifts, to which the vibration at 472 cm⁻¹ (60% Al and 39% S, by kinetic energy) gives −0.40.", "A plate's most nearly longitudinal thickness vibration has a coupling k² of up to 0.5%, with the plate's normal along c. Along it, the static permittivity with the cell held is 12.2, and the stiffness against stretching is 124 GPa. A shear thickness vibration's k² is up to 1.3%, with the normal along b. Its motion is along (x, y, z) = (0.00, 0.00, 1.00), with an e of 0.09 C/m² in size and a stiffness at zero field of 10.8 GPa. The static permittivity along that normal is 7.2.", "In a film that its substrate holds in the plane, the transverse coefficient e₃₁,f, which is the charge on its faces for a stretch in the plane, is up to 0.22 C/m² in size, with the film's normal along (x, y, z) = (0.89, 0.00, 0.46). With that normal, e₃₁,f is −0.22 C/m² for a stretch along (x, y, z) = (−0.46, 0.00, 0.89), against +0.01 for one across that. Of the −0.22, +0.29 comes from the electrons with the atoms held, and −0.51 from the atoms' shifts, to which the vibration at 325 cm⁻¹ (76% Al and 23% Se, by kinetic energy) gives −0.35. The harvesting figure e₃₁,f²/ε is up to 0.63 GPa, with the normal along (x, y, z) = (0.00, 0.96, 0.28), where e₃₁,f is 0.21 C/m² in size and the film's relative permittivity is 7.6.", "In size, the largest longitudinal d is 3.7 pC/N, along (x, y, z) = (0.00, 0.85, 0.52). The largest voltage coefficient g of a plate with electrodes on its faces, which is d over the free crystal's permittivity, both along its normal, is 49.6 mV m/N, along (x, y, z) = (0.00, 0.88, 0.47). The largest shear coefficient of any cut is 8.6 pC/N in size, with the field along b, and the shear in a plane that contains the field. The hydrostatic coefficient, which is the polarisation that an equal pressure on all sides gives, is 0.6 pC/N in size. For a field along the polar axis, in whichever sense gives the larger result, the least of the three principal strain coefficients is −2.1 pC/N."]}, "run_times": {"this_property": ["r²SCAN+rVV10 finite-difference Γ-point phonons with their ground state (10 atoms, 60 k-points): 47 s on 16 vCPUs (AMD EPYC).", "r²SCAN DFPT permittivity and Born charges with their ground state (10 atoms, 60 k-points, further k-points of its own for the field's response): 23 s on 16 vCPUs (AMD EPYC).", "r²SCAN+rVV10 single point with Berry-phase polarisation (10 atoms, 196 k-points): 36 s on 4 vCPUs (Intel Xeon).", "r²SCAN+rVV10 single point with Berry-phase polarisation, 6 runs (10 atoms, 196 k-points): 9 to 16 s each on 16 vCPUs (AMD EPYC), summing to 69 s.", "Together these used 39 vCPU-minutes."]}}